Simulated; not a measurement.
{"formula": "RbCeMnS3", "space_group": "Cmcm", "property": "relaxed structure and formation energy", "method": {"name": "r²SCAN+rVV10", "program": "our DFT code", "known_error": "On compounds with a large volume per atom in our tests, it missed measured formation enthalpies by 0.06 eV per atom and volumes by 1.7% on average. Its competing phases and elements may have used any of our builds. Put on one zero, their energies agreed within 0.13 meV per atom in nine of ten, but about one magnetic run in fifty ended in another state."}, "notes": ["A learned potential took the relaxation's first steps, and DFT finished it. No distortion of lower symmetry was looked for, except any that an order of spins or orbitals brings, so the crystal may be unstable against one.", "The hull is built from a list of measured and predicted phases of these elements, in the same method. Most of those were relaxed by a learned potential and then loosely by DFT, which in a few left the potential's cell as it was.", "In our tests the cohesive energies of 22 transition metals missed by 0.4 eV per atom on average, and a compound carries its elements' errors in proportion.", "A label such as S1 counts that element's sites, in the structure's order.", "Our list of phases has no other structure of this formula, so none was compared.", "r²SCAN leaves the 4f electron of trivalent Ce at the Fermi level, which can make an insulator a metal. A partly filled 4f shell has several states in r²SCAN, and a calculation can end in one that is up to 0.1 eV per atom above the lowest.", "Its gap is called direct or indirect in the zone of the magnetic cell, which is twice as large as the crystal's primitive cell and folds its bands.", "Beside the open 4f shell of trivalent Ce, Eu or Yb, the gap in r²SCAN+rVV10 usually opens at the 4f levels, and was 4 to 8 times too narrow in our tests on five oxides.", "r²SCAN+rVV10 can choose the wrong magnetic order, or give one to a crystal that really has none.", "The moment on Ce is the spin alone, without the orbital moment, which opposes the spin and is usually larger."], "values": {"formation_energy_eV_per_atom": -1.77, "energy_above_hull_meV_per_atom": 31, "cohesive_energy_eV_per_atom": 4.75, "band_gap_eV": 0.69, "gap_is_direct": true, "least_direct_gap_eV": 0.69, "density_g_per_cm3": 3.78, "volume_Å3_per_atom": 27.56, "magnetic_order": "antiferromagnetic", "kind_of_order_is_decided_in_this_method": true, "net_moment_μB_per_formula_unit": 0.0, "dimensions_of_bonding": 3, "is_polar": false, "nearest_neighbours_Å": {"Mn–S": 2.35, "Ce–S": 2.85, "Rb–S": 3.38}, "neighbours": {"Rb": "8 S (2 at 3.38, 4 at 3.47 and 2 at 3.92 Å) and 2 Mn at 3.80 Å [1 more S at 4.49 Å]", "Ce": "6 S (4 at 2.85 and 2 at 2.88 Å) and 4 Mn at 3.51 Å [CeS₆ octahedron, angles 85 to 95°]", "Mn": "4 S (2 at 2.35 and 2 at 2.46 Å) and 4 Ce at 3.51 Å [MnS₄ tetrahedron, angles 106 to 116°]", "S1": "2 Mn at 2.46 Å (116° apart), 2 Ce at 2.88 Å and 2 Rb at 3.38 Å", "S2": "1 Mn at 2.35 Å, 2 Ce at 2.85 Å and 3 Rb (2 at 3.47 and 1 at 3.92 Å)"}, "lowest_mixture_of_other_formulas": [{"formula": "Rb2Mn3S4", "space_group": "Ibam", "share_of_atoms": 0.5, "formation_energy_eV_per_atom": -1.315, "structure_is_from": "the Materials Project"}, {"formula": "Ce2S3", "space_group": "Pnma", "share_of_atoms": 0.278, "formation_energy_eV_per_atom": -2.417, "structure_is_from": "the Materials Project"}, {"formula": "RbCeS2", "space_group": "R-3m", "share_of_atoms": 0.222, "formation_energy_eV_per_atom": -2.128, "structure_is_from": "the Materials Project"}], "energy_above_that_mixture_meV_per_atom": 31}, "structure": {"cell": {"a": 4.171, "b": 14.301, "c": 11.089}, "sites": [["Rb", "4c", 0, 0.2592, 0.25], ["Ce", "4a", 0, 0, 0], ["Mn", "4c", 0, 0.5371, 0.25], ["S", "4c", 0, 0.9455, 0.25], ["S", "8f", 0, 0.3758, 0.5699]], "relaxed_in": "r²SCAN+rVV10", "before_relaxation": {"source": "a calculated one from the Alexandria database", "space_group": "Cmcm", "cell": {"a": 4.141, "b": 14.727, "c": 10.89}, "sites": [["Rb", "4c", 0, 0.2597, 0.25], ["Ce", "4a", 0, 0, 0], ["Mn", "4c", 0, 0.5345, 0.25], ["S", "4c", 0, 0.9464, 0.25], ["S", "8f", 0, 0.3805, 0.5692]]}}, "repeats": [{"of": "relaxation and ground state", "report": ["VASP relaxed RbCeMnS₃ again in r²SCAN+rVV10, from our DFT code's structure but with its own starting spins, with VASP's own PAW files and energies of the elements. Our DFT code's values are in brackets.", "It has space group Cmcm, with a = 4.185 Å (4.171 Å), b = 14.317 Å (14.301 Å), c = 11.018 Å (11.089 Å), and no atom shifted by more than 0.022 Å within the cell.", "Formation energy: −1.762 eV per atom (−1.770).", "Volume: 27.51 Å³ per atom (27.56).", "Gap: 0.21 eV (0.69).", "Net moment: 4.00 μB per formula unit (0.00).", "Largest site moment: 4.04 μB (4.01).", "Magnetism: ferrimagnetic, with a net moment of 4.00 μB per formula unit (μ₀M = 0.282 T). Spins are opposed in all of the Ce–Mn pairs at 3.50 Å and in none of the Ce–Ce pairs at 4.19 Å. The moments within atomic spheres, whose radii are about 0.4 of each atom's shortest bond and so grow with it, are Ce −0.86, Mn 4.04, S1 0.07, S2 0.05 μB.", "This is the lowest state found from ten collinear starts. On the structure relaxed from parallel spins, rougher runs with fewer k-points give the states these energies in meV per Ce or Mn atom, by the share of pairs that are opposed: this order (none of Mn–Mn at 4.14 Å, none at 5.64 Å, all of Ce–Mn at 3.50 Å and all at 7.19 Å), −101; none of Mn–Mn at 4.14 Å, none at 5.64 Å, all of Ce–Mn at 3.50 Å and none at 7.19 Å, −80; none of Mn–Mn at 4.14 Å, all at 5.64 Å, half of Ce–Mn at 3.50 Å and half at 7.19 Å, −80; all of Mn–Mn at 4.14 Å, all at 5.64 Å, half of Ce–Mn at 3.50 Å and all at 7.19 Å, −53; parallel, 0. With each relaxed and with the full k-points, this state lies 83 meV per Ce or Mn atom below parallel spins. The list leaves out further states, from −52 up."], "run_times": {"this_calculation": ["The learned potential PET-OMat, finite-difference Hessian to precondition DFT's relaxation, 2 runs (12 atoms): 5 to 7 s each on 4 vCPUs (AMD EPYC)."]}}], "notes_on_the_results": {"notes": ["Through its 6 S, Ce shares edges with 2 Ce and 4 Mn, and corners with 2 Ce (Ce–S–Ce 149°). Through its 4 S, Mn shares edges with 4 Ce, and corners with 2 Mn (Mn–S–Mn 116°). That count leaves out Rb.", "The formation energy is relative to bcc Rb, fcc Ce, antiferromagnetic δ-Mn (lower in r²SCAN+rVV10 than its usual form) and orthorhombic S₈."]}, "run_times": {"relaxation_and_ground_state": ["The learned potential PET-OMat, first guess at the structure, which DFT may not use (12 atoms): 10 s on 4 vCPUs (Intel Xeon).", "Our DFT code, r²SCAN+rVV10 single point (12 atoms, 48 k-points, spin-polarised): 4.0 min on 4 vCPUs (AMD EPYC).", "Our DFT code, r²SCAN+rVV10 single point, 14 runs (spin-polarised): from 28 s (12 atoms, 144 k-points, light settings) to 19 min (24 atoms, 60 k-points) on 16 vCPUs, summing to 55 min.", "Our DFT code, r²SCAN+rVV10 relaxation, 2 runs (spin-polarised): 2.8 min (24 atoms, 36 k-points, 6 steps) and 3.5 min (12 atoms, 144 k-points, 7 steps) on 16 vCPUs (AMD EPYC).", "Our DFT code, r²SCAN+rVV10 relaxation (24 atoms, 60 k-points, spin-polarised, 8 steps): 29 min on 32 vCPUs (Intel Xeon).", "Our DFT code, r²SCAN+rVV10 single point, 4 runs (24 atoms, 72 k-points, spin-polarised, light settings): 29 s to 2.2 min each on 16 vCPUs, summing to 4.3 min.", "Our DFT code, r²SCAN+rVV10 relaxation, with its SCF unconverged (24 atoms, 60 k-points, spin-polarised): 13 min on 16 vCPUs (Intel Xeon).", "Our DFT code, r²SCAN+rVV10 single point with band energies, 2 runs (24 atoms, 60 k-points, spin-polarised): 3.3 min (bands at 44 k-points) and 7.8 min (bands at 86 k-points) on 16 vCPUs (Intel Xeon).", "Together these used 40 vCPU-hours."]}}